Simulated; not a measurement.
{"formula": "C6H20I4N2O2Pb", "space_group": "P2_1/c", "property": "refractive index and optical absorption", "method": {"name": "r²SCAN with spin–orbit coupling, by independent particles, with the shift that would give HSE06's gap without the coupling, and without excitons, local fields or phonons", "program": "dft", "known_error": "In our tests it missed 15 measured gaps of compounds of Tl, Pb or Bi by 0.4 eV on average, mostly too low, and eight refractive indices were 4% too high."}, "notes": ["Each transition is smeared by 0.1 eV, which limits how well an onset is placed.", "Local fields would lower the index and the absorption most for light polarised perpendicular to its layers. In our tests on four layered semiconductors, that index less the one within the layers was 0.2 to 0.6 too high, so a large birefringence may be half the real one, and a small one many times too small or of the wrong sign.", "If this is a halide perovskite, its gap with the coupling is far too narrow: in our tests by 0.5 eV with germanium, and in static cubic cells by 1.1 to 2.1 with tin and 1.5 with lead.", "The remaining notes are on the crystal's structure and ground state.", "The gap in r²SCAN+rVV10 is typically 20 to 30% too narrow, by our tests.", "With spin–orbit coupling a gap in r²SCAN+rVV10 is usually too narrow, so it needn't be nearer the real one than the gap without."], "caution": "Some of these results are doubtful; see the notes after them.", "values": {"refractive_index_at_long_wavelengths": 2.07, "electronic_permittivity": 4.27, "refractive_index_at_589_nm": 2.4, "refractive_index_at_589_nm_by_polarisation": {"perpendicular to the bc plane": 2.23, "along c": 2.48, "along b": 2.49}, "birefringence_at_long_wavelengths": 0.071, "birefringence_at_589_nm": 0.263, "abbe_number": null, "onset_of_direct_absorption_at_1_per_μm_eV": 1.67, "onset_above_band_gap_eV": 0.0, "onset_of_direct_absorption_at_10_per_μm_eV": 2.59, "direct_absorption_at_589_nm_per_μm": 3.8, "efficiency_of_an_ideal_solar_cell_0.5_μm_thick_by_direct_absorption_percent": 27.0}, "structure": {"cell": {"a": 10.587, "b": 9.159, "c": 9.081, "beta": 94.34}, "sites": [["N", "4e", 0.2559, 0.0645, 0.6044], ["H", "4e", 0.2009, -0.0063, 0.6597], ["H", "4e", 0.1953, 0.5099, 0.8918], ["H", "4e", 0.2096, 0.1627, 0.5924], ["H", "4e", 0.2918, 0.7216, 0.0221], ["H", "4e", 0.3406, 0.0843, 0.6672], ["H", "4e", 0.3203, 0.7059, 0.7533], ["H", "4e", 0.3405, 0.0862, 0.4055], ["H", "4e", 0.436, 0.6268, 0.0608], ["H", "4e", 0.4404, 0.6936, 0.3553], ["H", "4e", 0.46, 0.5564, 0.6939], ["Pb", "2a", 0, 0, 0], ["C", "4e", 0.2848, 0.0038, 0.4581], ["C", "4e", 0.3549, 0.6396, 0.9796], ["C", "4e", 0.4, 0.6976, 0.8365], ["O", "4e", 0.4959, 0.6064, 0.7819], ["I", "4e", 0.0274, 0.7157, 0.2183], ["I", "4e", 0.2952, 0.0649, 0.0134]], "relaxed_in": "r²SCAN+rVV10", "starting_structure": "a measured one from the Crystallography Open Database"}, "ground_state": {"method": "r²SCAN+rVV10", "program": "dft", "energy_above_hull_meV_per_atom": 76, "magnetic_order": "none"}, "notes_on_the_results": {"notes": ["Every transition is moved up by 0.28 eV, which without the coupling would make the least direct gap 2.56 eV, as in HSE06. The coupling narrows r²SCAN's least direct gap by 0.89 eV, to 1.40 eV, which the shift makes 1.67 eV. It narrows r²SCAN's band gap by 0.88 eV, and the same change turns the 2.55 eV in HSE06 into 1.67 eV.", "The absorption at 589 nm is rough: near that height above the edge, a sum on this k-mesh without the coupling is up to 20% off the converged absorption. The absorption that is given below without the coupling is the converged one.", "Some polarisation reaches 1 per μm at 1.67 eV, and at 2.02 eV all of them do, a spread of 0.35 eV. The first polarisation lies along c and the last along a, 88° apart. In between, the strongest absorption falls back to 1.5 per μm, at 1.96 eV.", "Up to 9 eV, the mean ε₂, smoothed by 0.1 eV, has peaks of 3.0 at 3.3 eV, 2.5 at 4.4 eV and 4.0 at 7.4 eV.", "Light of 589 nm lies above the direct gap, so the index there is the real part of a complex one, which we haven't tested and which can change fast with the wavelength. The mean index rises by 0.2606 from 656 to 486 nm, for an Abbe number of 5.4, which doesn't count, since the crystal absorbs at or near those wavelengths.", "Sunlight (AM1.5G) offers 23.2 mA/cm² above the band gap of 1.67 eV, of which a film 500 nm thick on a mirror, with no reflection at its front, absorbs 21.3. With only the radiative loss of a perfect absorber with that gap, a film's efficiency would be 27.0%.", "Without the coupling, by the same functional and shift, absorption would reach 1 per μm at 2.56 eV, which is 0.01 eV above its band gap of 2.55 eV; the spread between polarisations would be 0.61 eV; the index at 589 nm would be 2.15; a film's efficiency would be 11.0%.", "The remaining notes are on the crystal's structure and ground state.", "The ground state's band edges weren't searched for again with spin–orbit coupling, so its gap with that may be too wide."]}, "run_times": {"this_property": ["r²SCAN single point, 2 runs (70 atoms): 9 s (12 k-points) and 24 s (54 k-points) on 16 vCPUs (AMD EPYC).", "r²SCAN single point with band energies, 4 runs (70 atoms, 12 k-points): from 12 s (bands at 6 k-points) to 46 s (bands at 59 k-points) on 16 vCPUs (AMD EPYC), summing to 93 s.", "HSE06 single point with band energies (70 atoms, 12 k-points, bands at 5 k-points): 44 s on 32 vCPUs (AMD EPYC).", "r²SCAN+SOC single point with band energies (70 atoms, 12 k-points, with a search for the band edges over many further k-points): 50 s on 16 vCPUs (AMD EPYC).", "r²SCAN+SOC single point with independent-particle optics (70 atoms, 3×3×3 k-mesh, 6×6×6 k-mesh for the optics, 684 bands): 18 min on 16 vCPUs (AMD EPYC).", "r²SCAN single point with independent-particle optics, 2 runs (70 atoms, 3×3×3 k-mesh, 342 bands): 90 s (k·p interpolation between the k-points) and 2.8 min (6×6×6 k-mesh for the optics) on 16 vCPUs (AMD EPYC).", "Together these used 7.2 vCPU-hours."]}}